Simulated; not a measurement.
{"formula": "Hf3TiO8", "space_group": "I-42m", "property": "point defect", "of": {"defect": "Al on Ti's site"}, "method": {"name": "r²SCAN supercell at one k-point, searched from several starting structures in PBEsol, corrected for its size, and set against HSE06's band edges", "program": "VASP 6.6.1, with our DFT code for the band edges and the permittivity, and pydefect 0.10.1 for the correction", "known_error": "Twenty-four acceptors' levels were 0.26 eV from measured ones on average, and mostly too deep; formation energies were 0.5 eV off for Schottky and Frenkel pairs, nearly all in halides, and a like calculation of neutral oxygen vacancies was 0.8 eV off."}, "notes": ["Charges from +3 to −1 were calculated, in a supercell of 60 atoms whose images lie 9.5 Å apart. There, at one mean-value k-point, away from Γ, VASP relaxed 14 defect structures with PBEsol, and then, with r²SCAN, the best at each charge that the defect held. A relaxation stops, often at its first step in the second functional, once it is predicted to gain under 4 meV more in the first or 8 meV in the second, and that gain is counted. One that runs out of steps may have up to 50 meV left. The size correction (after Kumagai and Oba) uses a static permittivity of 17 to 56 by axis.", "The remaining notes are on the crystal's structure and ground state.", "In a wide-gap oxide of Ti, V, Nb, Ta, Mo or W, the gap in r²SCAN is typically 0 to 15% below the measured edge of absorption, by our tests."], "caution": "Some of these results are doubtful; see the notes after them.", "structure": {"cell": {"a": 5.012, "c": 10.408}, "sites": [["Hf", "2a", 0, 0, 0], ["Hf", "4d", 0, 0.5, 0.25], ["Ti", "2b", 0, 0, 0.5], ["O", "8i", 0.208, 0.208, 0.1572], ["O", "8i", 0.2238, 0.2238, 0.4084]], "relaxed_in": "r²SCAN", "starting_structure": "an ordered model of a disordered alloy, made by putting other elements into a structure from the Materials Project or the Crystallography Open Database and relaxing it with the learned potential PET-OMat"}, "values": {"host_band_gap_eV": 5.16, "stable_charges": [3, 1, -1], "further_charges_may_be_stable": true, "transition_levels": [{"charges": "+3/+1", "above_valence_band_eV": 0.89, "below_conduction_band_eV": 4.27}, {"charges": "+1/-1", "above_valence_band_eV": 0.92, "below_conduction_band_eV": 4.24}], "formation_energy_with_fermi_level_at_valence_band_top_eV": {"+3": -1.08, "+2": -0.19, "+1": 0.69, "-1": 2.52}, "formation_energy_with_fermi_level_in_mid_gap_eV": -0.05, "growth_for_these_energies": {"favours_the_defect": "most", "chemical_potentials_from_elements_at_0_K_eV": {"Al": -6.62, "Ti": -7.78}, "in_equilibrium_with": ["the phases into which the crystal would decompose, in its place", "O₂ gas at 1000 K and 1 bar", "solid HfO₂ from the Materials Project", "solid Al₂O₃ from the Materials Project"]}}, "ground_state": {"method": "r²SCAN", "program": "our DFT code", "energy_above_hull_meV_per_atom": 35, "magnetic_order": "none"}, "repeats": [{"of": "the study of a defect", "report": ["With r²SCAN, our DFT code recomputed the charge states that are stable or nearly so, on VASP's structures, with its own PAW files and elemental energies. The conditions of growth, the permittivity and HSE06's shift of the band edges weren't recomputed. Our DFT code's orbitals weren't examined, so VASP's runs decide which states count, and which of them move with a band edge. VASP's values are in brackets. Counting from the valence-band top, it has (+3/−1) at 0.94 eV, where VASP has (+3/+1) at 0.89 eV; (+1/−1) at 0.92 eV. The defect's formation energy in mid-gap is 0.11 eV (−0.05 eV), and its emission peaks at 2.52 eV (2.51 eV). The band is 0.81 eV wide (0.81 eV) at 300 K, but that keeps the phonons' energy from VASP's forces. The light is that of the transition that was picked from VASP's levels, and its relaxation is 1.77 eV (1.77 eV).", "The light's figures are only for information in both codes.", "The repeat doesn't remove any doubt that the notes give."], "run_times": {"this_calculation": ["Our DFT code, r²SCAN single point, 6 runs (60 atoms, 1 k-point): from 18 s to 31 s (spin-polarised, charged cell) on 4 vCPUs (AMD EPYC), summing to 2.4 min.", "pydefect, finite-size charge corrections, 5 runs: 2 to 6 s each on 4 vCPUs (AMD EPYC), summing to 15 s.", "Our DFT code, r²SCAN single point with band energies, 2 runs (12 atoms, 147 k-points): 16 s (bands at 15 k-points) and 18 s (bands at 26 k-points) on 4 vCPUs (AMD EPYC).", "Together these used 13 vCPU-minutes."]}}], "notes_on_the_results": {"notes": ["Aligned by the mean electrostatic potential, HSE06's valence-band top lies 0.67 eV below r²SCAN's, and its conduction-band bottom 0.64 eV above r²SCAN's, whose gap is 3.84 eV with the supercell's settings. These values leave out spin–orbit coupling, which hardly changes the ground state's gap. Unless it is said below, a deep level stays put while those edges move, so its depth changes by that edge's shift.", "The level (+3/+1) takes more than one electron at once, but there the charge +2 lies 0.00 eV higher, so near that a negative U isn't shown. The level (+1/−1) takes more than one electron at once, but there the charge 0 lies 0.04 eV higher with its hole self-trapped (and its self-interaction taken out), so near that a negative U isn't shown.", "At a charge of −1, it has 4 O at 1.82 Å, where Ti had 4 O at 1.85 Å. At a charge of +1, it has 5 O at 1.78 to 2.01 Å, where Ti had 4 O at 1.85 Å, and lies 0.5 Å off the site, and one O atom has moved 1.1 Å off its site. At a charge of +3, it has 5 O at 1.73 to 2.06 Å, where Ti had 4 O at 1.85 Å, and lies 0.8 Å off the site, and one O atom has moved 1.3 Å off its site.", "These energies put the crystal 35 meV per atom above its competing phases of other formulas, so it is taken as level with them, which narrows the chemical potentials' range or fixes them.", "The following capture's numbers are only for information, and aren't settled, since one of its two states is never stable. At a charge of 0 the defect can capture an electron from the conduction-band bottom, which frees 4.28 eV. The atoms then move, by 5.5 amu^½ Å in mass-weighted distance, and give 1.77 eV to phonons, so the emission peaks at 2.51 eV. Of that relaxation, 0.44 eV is the correction for the cell's size, mostly for the ions' polarisation beyond it. The motion and its forces are only those within the cell. By the forces that set off that motion, the phonons' mean energy is 50 meV, and so the Huang–Rhys factor is 36. That makes the band 0.70 eV wide at half its height in the cold, and 0.81 eV at 300 K. The two states' parabolas cross 0.89 eV up, which is the classical barrier to capture without light. Any error in HSE06's gap passes into these energies. This capture is at the level (0/−1), 0.88 eV above the valence-band top and 4.28 eV below the conduction-band bottom. That isn't among the levels above, since the state at a charge of 0 misses being stable by 0.04 eV where it comes nearest. In that state the hole traps itself. It is shared by two O, which close from 2.90 to 2.31 Å and hold 43% and 38% of its orbital.", "With the Fermi level at the valence-band top, the formation energy is 1.65 eV at a charge of 0. By these runs that charge is never stable.", "O₂ is taken as no richer than at 1000 K and 1 bar, and all else is at 0 K. With the Fermi level less than 0.36 eV above the valence-band top, or less than 2.63 eV below the conduction-band bottom, its energy is below zero, so it would form until it had pushed the Fermi level back.", "This Al has no valence electron left to give once the defect's charge is −1, so at +1 and +3 the further holes are on the host's atoms, some of which may have formed a new bond. Only the nearest neighbours are listed, so longer bonds may be left out. In such a compound of Ti, HSE06's gap may be too wide as well as too narrow, and the levels' depths err with it. The edges' error also passes into the formation energies of charged states, and of those with a shallow or localised carrier."]}, "run_times": {"this_property": ["Our DFT code, HSE06 single point with band energies (12 atoms, 75 k-points, bands at 5 k-points): 58 s on 16 vCPUs (AMD EPYC).", "Our DFT code, r²SCAN single point with band energies (12 atoms, 147 k-points, bands at 4 k-points): 11 s on 4 vCPUs (AMD EPYC).", "Our DFT code, r²SCAN DFPT Γ-point phonons, permittivity and Born charges with their ground state (12 atoms, 75 k-points, 75-point k-mesh for the density and further k-points of its own for the field's response): 20 s on 16 vCPUs (AMD EPYC).", "Our DFT code, r²SCAN DFPT Γ-point phonons with their ground state (12 atoms, 288 k-points): 49 s on 16 vCPUs (AMD EPYC).", "pydefect, finite-size charge corrections, 22 runs: 2 to 3 s each on 4 vCPUs, summing to 46 s.", "Its runs, timed or not, include those on the perfect crystal, and any on an element, but not those behind its hull of competing phases."]}}